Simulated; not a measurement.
{"formula": "LaNiRhIn2", "space_group": "P4/nmm", "property": "optical response and colour of a metal", "method": {"name": "r²SCAN", "program": "dft", "known_error": "In our tests on 21 metals, its reflectance near 633 nm missed the measured one by 4 percentage points in the median, but by 19 to 28 in copper, TiN and AuAl₂, and in an earlier test by 38 in VN."}, "notes": ["The spectrum is that of independent particles, without local fields or spin–orbit coupling. The free electrons' damping isn't calculated, but taken as 0.1 eV. The transitions between bands are smeared by 0.1 eV, and their lifetimes, which would smooth peaks and dips, are left out.", "A reflectance is a flat surface's at normal incidence, and the colour is that of its mirror reflection in daylight. They and ε are means over polarisations. The film is free-standing and has that mean ε, and the sunlight is AM1.5G. The sphere is far smaller than the wavelength, and a value for a range is a mean over photon energy.", "r²SCAN misplaces the f levels of La, so the transitions from or to them are unreliable.", "The lowest plasmon is taken as the first energy at which ε₁ rises through zero with an ε₂ under 2, or under 5 if that zero is sharp. The strongest peak of energy loss can lie far higher. Over 8 eV ε₁ often grazes zero, so the plasmon can be many eV wide, and another zero could have counted. Its energy hasn't been tested against measurement."], "values": {"unscreened_plasma_energy_of_free_electrons_eV": 3.57, "least_unscreened_plasma_energy_over_polarisations_eV": 2.93, "polarisation_of_plasmon_and_onset": "across c", "lowest_plasmon_eV": 11.46, "interband_onset_eV": null, "reflectance_percent": {"450 nm": 48, "550 nm": 57, "633 nm": 57, "650 nm": 57}, "permittivity_at_633_nm": {"ε1": -3.8, "ε2": 19}, "interband_ε2": {"0.5 eV": 77, "0.75 eV": 52, "1 eV": 40, "1.25 eV": 22, "1.5 eV": 20, "2 eV": 18, "3 eV": 9.5, "5 eV": 6.0}, "plasmonic_quality_−ε1/ε2_at_633_nm": 0.2, "colour_CIELAB": {"L*": 80, "a*": -3, "b*": 7, "C*": 8}, "sunlight_absorbed_by_an_opaque_piece_percent": 40, "daylight_through_a_10_nm_film_percent": 27, "width_of_hyperbolic_range_eV": 0.0, "absorption_of_a_small_sphere_in_water_um2_per_um3": {"400 to 700 nm": 21, "700 to 1350 nm": 6.0}, "mean_interband_ε2_from_800_to_2500_nm": 39}, "structure": {"origin_choice": 2, "cell": {"a": 4.573, "c": 10.118}, "sites": [["La", "2c", 0.25, 0.25, 0.2328], ["Ni", "2c", 0.25, 0.25, 0.6199], ["Rh", "2a", 0.75, 0.25, 0], ["In", "2b", 0.75, 0.25, 0.5], ["In", "2c", 0.25, 0.25, 0.8659]], "relaxed_in": "r²SCAN", "starting_structure": "a calculated one from the Open Quantum Materials Database"}, "ground_state": {"method": "r²SCAN", "program": "dft", "energy_above_hull_meV_per_atom": 97, "magnetic_order": "none"}, "notes_on_the_results": {"notes": ["The free electrons' plasma energy is 3.57 eV (3.8 across c and 2.9 along c). The plasmon is given for light polarised across c, where the crystal conducts best. That polarisation's ε₁ first rises through zero at 1.60 eV, but with an ε₂ of 22 that is too damped to count as a plasmon. The lowest zero that is sharp, or has little loss, is the plasmon at 11.46 eV.", "For light polarised across c, the ε₂ of the transitions between bands is already over 1 at 0.3 eV, the lowest energy that is looked at, so no onset is given. A clear window, in which it stays under 1 just above the plasmon, is looked for only where the plasmon lies under 5 eV.", "At 633 nm, depending on the polarisation, it reflects 59% across c and 52% along c, a contrast of 7 points.", "Between 0.5 and 5 eV, a small sphere of it in water absorbs with its most prominent peak at 4.72 eV, where its cross-section for each volume is 78 μm² per μm³ and ε is −1.2 + 4.8i for the polarisation that absorbs most. The sphere's plasmon needs ε₁ near −3.5 and a small ε₂.", "From 3.11 eV to 3.92 eV, ε₁ is negative for one polarisation and positive for another, and that is the widest of several such stretches. But to count as hyperbolic it has to be larger in size than ε₂ in both, and no such range is 0.05 eV wide. Within that stretch it comes nearest at 3.20 eV, where ε is −1.2 + 8.7i across c and 1.3 + 8.4i along c."]}, "run_times": {"this_property": ["r²SCAN single point with independent-particle optics (10 atoms, 294 k-points, 147-point k-mesh for the optics, 179 bands, k·p interpolation between the k-points): 67 s on 4 vCPUs (AMD EPYC)."]}}